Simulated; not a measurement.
{"formula": "Ni3Cu", "space_group": "Cmmm", "property": "magnetocrystalline anisotropy and orbital moments", "method": {"name": "r²SCAN with spin–orbit coupling, in the projected form, by second variation, summed by tetrahedra", "program": "dft", "known_error": "On 20 ferromagnetic metals in our tests, given their measured structures and orders, it had the measured easy direction for 16 and the anisotropy constant within a factor of two for 10, but another order can reverse its sign. r²SCAN has no unique form for spins that can tilt. On 60 random magnets with small cells, in the DFT code but with smearing, older PAW data and coarser k-meshes, the spin–orbit part in its multicollinear form, which we trust less, differed from the projected form's by a median of 21%, and had the other sign for 6. In the projected form, second variation came within 10% of self-consistent runs for 56 of the 58 of those that had both."}, "notes": ["These values belong to the calculated collinear order, which may well not be the real one, and another order would have others.", "The anisotropy is for 0 K, and includes the dipolar energy. We haven't tested the orbital moments against measurements.", "An element's sites are numbered as they come in the structure.", "The remaining notes are on the crystal's structure and ground state.", "r²SCAN can give a metal moments that are too large, or that the real one lacks, and can choose the wrong order."], "caution": "Some of these results are doubtful; see the notes after them.", "structure": {"cell": {"a": 2.531, "b": 4.129, "c": 8.272}, "sites": [["Ni", "2a", 0, 0, 0], ["Ni", "4l", 0, 0.5, 0.2464], ["Cu", "2d", 0, 0, 0.5]], "relaxed_in": "r²SCAN", "starting_structure": "a calculated one from the Materials Project"}, "values": {"anisotropy_constant_MJ_per_m3": 0.022, "anisotropy_energy_meV_per_magnetic_atom": 0.002, "hard_axis": "c", "direction_is_clear_of_the_k_point_error": false, "spin_magnetisation_T": 0.53, "orbital_moments_μB": {"spins along b": {"Ni1": 0.058, "Ni2": 0.053}, "spins along a": {"Ni1": 0.053, "Ni2": 0.048}}}, "ground_state": {"method": "r²SCAN", "program": "dft", "energy_above_hull_meV_per_atom": 97, "magnetic_order": "ferromagnetic", "kind_of_order_is_decided_in_this_method": false}, "notes_on_the_results": {"notes": ["Spin–orbit coupling is added to the collinear state by second variation. In r²SCAN the spin moments within atomic spheres are Ni1 0.78, Ni2 0.69 μB.", "The easiest direction comes out as b. Spins along a cost 0.0020 meV per magnetic atom more, and along c, the hardest, 0.0840. The barrier between the first two is K = 0.022 MJ/m³, to within about 0.058 from the k-points and how they are summed. K is too near its error, so which direction is easier isn't settled.", "In meV per magnetic atom, the energy along a less that along b is made of +0.0089 from spin–orbit coupling in second variation with smearing, −0.0068 from removing the smearing and −0.0001 from the dipolar fields between the atoms (without a sample's shape). Half the change in each element's spin–orbit energy is Ni +0.0119, Cu −0.0040. That splits what two elements cause together equally between them, and would add up to the first part if second order were exact. The shares leave out what removing the smearing adds, so they are at best a rough guide to which element causes the anisotropy.", "Orbital moments are means over a site's atoms, projected on orthogonalised (Löwdin) atomic orbitals, in second variation, and positive where parallel to the atom's spin.", "The anisotropy field 2|K|/M would be 0.104 T and the hardness 0.31, but no field, magnetic hardness or energy product is given as a value, since K's sign isn't settled.", "The dipolar part is summed over the spin density of the run without spin–orbit coupling. It leaves out each atom's field on itself, taking an atom to be all the points that lie nearest to it. With touching spheres as the atoms, it would be +0.0000 meV per magnetic atom, in place of −0.0001.", "In its projected form, r²SCAN sees the spin density only along the direction that is being tested, so a tilt of the spins away from that direction has no exchange field.", "The finest k-mesh has 21,870 points. The directions' energies are summed on it by tetrahedra, which have no smearing but converge more slowly with the k-mesh. The density, the spin and orbital moments and the elements' shares have a Gaussian smearing of 0.1 eV. The PAW data and the cutoff, of 528 eV, are the defaults of the DFT code.", "The remaining notes are on the crystal's structure and ground state.", "Another structure of this formula, one from Alexandria in space group R-3m, lies 71 meV per atom below the crystal.", "The magnetic order is undecided, since the lowest states are too close to rank with confidence."]}, "run_times": {"this_property": ["r²SCAN single point (4 atoms, 810 k-points, spin-polarised): 26 s on 4 vCPUs (Intel Xeon).", "NumPy and SciPy, dipolar sum over the spin density: 2 s on 4 vCPUs (Intel Xeon).", "r²SCAN single point with force-theorem magnetic anisotropy, continued from the converged state, 2 runs (4 atoms, 810 k-points, spin-polarised): 3.7 min (6,480-point k-mesh for the non-self-consistent bands) and 8.0 min (21,870-point k-mesh for the non-self-consistent bands) on 4 vCPUs (Intel Xeon).", "Together these used 49 vCPU-minutes."]}}